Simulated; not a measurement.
{"formula": "Ru2Rh", "space_group": "C2/m", "property": "Bader charges", "method": {"name": "r²SCAN, with Bader's analysis of the density", "program": "our DFT code", "known_error": "In our tests on over 100 crystals, our DFT code's and VASP's mean charges of an element differed by 0.01 e in the median, and by about 0.3 e at most, in perchlorates, where our DFT code's match a calculation with all the electrons."}, "notes": ["A Bader charge is not an oxidation state: in a salt it's usually smaller, and in an alloy it also counts how the atoms share the space.", "Our own script averages the atoms' charges, and gives any maximum of the density on a bond between two like atoms of a non-metal or metalloid to those atoms.", "Electrons between the atoms, as in an electride, count as an atom's unless the density has a maximum there."], "caution": "The crystal's structure or ground state is in some doubt; see the notes after the results.", "structure": {"cell": {"a": 9.766, "b": 2.703, "c": 6.345, "beta": 103.64}, "sites": [["Ru", "4i", 0.1419, 0, 0.0293], ["Ru", "4i", 0.1975, 0, 0.6416], ["Rh", "4i", 0.4729, 0, 0.6958]], "relaxed_in": "r²SCAN", "starting_structure": "a calculated one from the Alexandria database"}, "values": {"mean_charges_e": {"Ru": 0.08, "Rh": -0.17}, "mean_basin_volumes_Å3": {"Ru": 13.4, "Rh": 13.8}}, "ground_state": {"method": "r²SCAN", "program": "our DFT code", "energy_above_hull_meV_per_atom": 14, "magnetic_order": "none"}, "notes_on_the_results": {"notes": ["The remaining notes are on the crystal's structure and ground state.", "The crystal lies 14 meV per atom above another structure of this formula, one from Alexandria in space group Cmcm."]}, "run_times": {"this_property": ["Our DFT code, r²SCAN single point with Bader charges (6 atoms, 1,152 k-points): 37 s on 4 vCPUs (Intel Xeon)."]}}